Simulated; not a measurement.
{"formula": "Sr3Al2VO9", "space_group": "P-3m1", "property": "altermagnetism and spin splitting", "method": {"name": "r²SCAN", "program": "dft", "known_error": "Its classing of a given order agreed with a second analysis for all 137 antiferromagnets in our tests, so it is as sure as the calculated order and structure."}, "notes": ["These values belong to the calculated collinear order, which may well not be the real one, and another order would have others.", "The remaining notes are on the crystal's structure and ground state.", "r²SCAN can give a metal moments that are too large, or that the real one lacks, and can choose the wrong order."], "caution": "The crystal's structure or ground state is in some doubt; see the notes after the results.", "values": {"is_altermagnet": false, "largest_spin_moment_within_a_sphere_μB": 0.2}, "structure": {"cell": {"a": 5.363, "c": 6.599}, "sites": [["Sr", "1a", 0, 0, 0], ["Sr", "2d", "1/3", "2/3", 0.3318], ["Al", "2d", "1/3", "2/3", 0.8386], ["V", "1b", 0, 0, 0.5], ["O", "3e", 0.5, 0, 0], ["O", "6i", 0.1654, 0.8346, 0.6641]], "relaxed_in": "r²SCAN", "starting_structure": "a calculated one from the Alexandria database"}, "ground_state": {"method": "r²SCAN", "program": "dft", "energy_above_hull_meV_per_atom": 87, "magnetic_order": "antiferromagnetic", "kind_of_order_is_decided_in_this_method": false}, "notes_on_the_results": {"notes": ["In the calculated order, spins are parallel out to 5.36 Å, and opposed in all of the O1–O1 pairs at 6.60 Å and in none at 7.09 Å. An element's sites are numbered as they come in the structure. The real crystal's pattern can be another.", "It isn't an altermagnet, since a translation takes one spin's atoms to the other's, which makes the two spins' bands the same at every k-point. None of the orders that were searched is one.", "The remaining notes are on the crystal's structure and ground state.", "The magnetic order is undecided, since the lowest states are too close to rank with confidence.", "The ground state's Fermi level lies about 0.3 eV below a gap of about 1.6 eV, with 2 holes between them for every 30 atoms. The crystal's carriers and moments are those of holes in its anions' p bands. A functional without exact exchange spreads such holes too far, and so can a hybrid on the same symmetric structure. A real crystal would probably trap them, on single anions or in bonds between two, and not be a magnetic metal."]}}